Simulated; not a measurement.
{"formula": "TlAgSe", "space_group": "Pnma", "property": "band gap under pressure", "method": {"name": "r²SCAN, from cells of slightly less and more volume with the shape and atoms relaxed, at 0 K", "program": "dft", "known_error": "In our tests of r²SCAN on nine mostly stiff crystals without moments, the gap's dE/d ln V was on average 1.0 eV from the measured one and its dE/dP 7 meV per GPa, though a soft crystal's error per GPa can be many times that."}, "notes": ["The slopes leave out spin–orbit coupling, which can change them.", "The remaining notes are on the crystal's structure and ground state.", "r²SCAN puts Cu's and Ag's filled d levels too high, so such a compound's gap is typically 0.6 to 1.1 eV too narrow, and can close.", "With spin–orbit coupling a gap in r²SCAN is usually too narrow, so it needn't be nearer the real one than the gap without."], "caution": "Some of these results are doubtful; see the notes after them.", "structure": {"cell": {"a": 8.419, "b": 4.67, "c": 7.559}, "sites": [["Tl", "4c", 0.0035, 0.25, 0.181], ["Ag", "4c", 0.3268, 0.25, 0.9155], ["Se", "4c", 0.1812, 0.25, 0.6016]], "relaxed_in": "r²SCAN", "starting_structure": "a calculated one from the Materials Project"}, "values": {"gap_slope_with_pressure_meV_per_GPa": -9.6, "gap_slope_with_log_volume_eV": 0.42, "least_direct_gap_slope_with_log_volume_eV": null, "hydrostatic_bulk_modulus_GPa": 43.8}, "ground_state": {"method": "r²SCAN", "program": "dft", "energy_above_hull_meV_per_atom": 0, "band_gap_eV": 0.91, "band_gap_with_spin_orbit_eV": 0.75, "magnetic_order": "none"}, "notes_on_the_results": {"notes": ["With 2% less and more volume (steps of 0.02 in ln V), and the shape and atoms relaxed, the pressure changes by +0.95 and −0.81 GPa, which is a bulk modulus of 43.8 GPa. Each 1% of volume changes a by 0.61%, b by 0.15% and c by 0.25%.", "The r²SCAN gap changes by −9 meV when squeezed and by +8 meV when stretched, so dE/d ln V is 0.42 eV and dE/dP is −9.6 meV per GPa.", "The least direct gap changes by −12 meV when squeezed and by −6 meV when stretched. Those make no single slope. The squeezed side alone gives a dE/d ln V of 0.58 eV and the stretched side −0.30, and neither counts as a result.", "A slope of under 1 eV in the volume is within the method's error, so even its sign is unsure."]}, "run_times": {"this_property": ["r²SCAN relaxation in a fixed cell, 8 runs (12 atoms, 144 k-points): from 10 s to 18 s (both of those: 4 steps) on 16 vCPUs (AMD EPYC), summing to 1.9 min.", "r²SCAN single point with band energies, 3 runs (12 atoms, 90 k-points, bands at 41 k-points): 22 to 23 s each on 4 vCPUs (AMD EPYC), summing to 67 s.", "Together these used 36 vCPU-minutes."]}}